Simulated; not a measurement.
{"formula": "Ta2RuPtSn2", "space_group": "I-42d", "property": "point defect", "of": {"defect": "Pt vacancy"}, "method": {"name": "r²SCAN supercell at one k-point, searched from several starting structures in PBEsol, corrected for its size, and set against HSE06's band edges", "program": "VASP 6.6.1, with our DFT code for the band edges and the permittivity, and pydefect 0.10.1 for the correction"}, "notes": ["Charges from +2 to −4 were calculated, in a supercell of 60 atoms whose images lie 11.6 Å apart. There, at one mean-value k-point, away from Γ, VASP relaxed 15 defect structures with PBEsol, and then, with r²SCAN, the best at each charge that the defect held. A relaxation stops, often at its first step in the second functional, once it is predicted to gain under 4 meV more in the first or 8 meV in the second, and that gain is counted. One that runs out of steps may have up to 50 meV left. The size correction (after Kumagai and Oba) uses a static permittivity of 27 to 28 by axis.", "The remaining notes are on the crystal's structure and ground state.", "In an intermetallic compound, boride, carbide or silicide of a transition metal, the gap in r²SCAN can be too wide as well as too narrow."], "values": {"host_band_gap_eV": 1.44, "stable_charges": [0], "further_charges_may_be_stable": true, "transition_levels": [], "formation_energy_with_fermi_level_at_valence_band_top_eV": {"+2": 3.12, "0": 2.74, "-3": 7.21, "-4": 8.95}, "formation_energy_with_fermi_level_in_mid_gap_eV": 2.74, "growth_for_these_energies": {"favours_the_defect": "most", "chemical_potentials_from_elements_at_0_K_eV": {"Pt": -1.72}, "in_equilibrium_with": ["elemental Sn", "solid Ta₃Ru from Alexandria", "solid Ta₂Ru₃Sn₂ from OQMD"]}, "opposite_growth": {"chemical_potentials_from_elements_at_0_K_eV": {"Pt": -0.99}, "in_equilibrium_with": ["solid Ta₂Ru₃Sn₂ from OQMD", "solid PtSn from the Materials Project", "solid TaPt₂ from the Materials Project"], "adds_to_formation_energy_eV": 0.73}}, "structure": {"cell": {"a": 6.205, "c": 12.374}, "sites": [["Ta", "8d", 0.2424, 0.25, 0.125], ["Ru", "4a", 0, 0, 0], ["Pt", "4b", 0, 0, 0.5], ["Sn", "8d", 0.7547, 0.25, 0.125]], "relaxed_in": "r²SCAN", "starting_structure": "a calculated one from the Open Quantum Materials Database"}, "ground_state": {"method": "r²SCAN", "program": "our DFT code", "energy_above_hull_meV_per_atom": 0, "magnetic_order": "none"}, "notes_on_the_results": {"notes": ["Aligned by the mean electrostatic potential, HSE06's valence-band top lies 0.24 eV below r²SCAN's, and its conduction-band bottom 0.15 eV above r²SCAN's, whose gap is 1.05 eV with the supercell's settings. These values leave out spin–orbit coupling, which narrows the ground state's gap by 0.05 eV. Unless it is said below, a deep level stays put while those edges move, so its depth changes by that edge's shift.", "The defect is neutral at every Fermi level, with no level in the gap. No positive state was found to be stable in the gap (though the crossing (+2/0) lies only 0.19 eV inside the valence band). No negative state was found to be stable in the gap (though the crossing (0/−3) lies only 0.05 eV inside the conduction band).", "At a charge of 0, its 4 nearest Sn (at first 2.70 Å away) move about 0.2 Å inwards, and its 4 nearest Ta (at first 2.71 Å away) move about 0.05 Å inwards.", "These further numbers aren't settled. A state at a charge of −1 isn't counted, since a carrier is too loosely held for this method to be trusted on its energy. If it is counted, then by r²SCAN's own states, at +2, 0, −1, −2, −3 and −4, (0/−1) lies 0.07 eV below the conduction-band bottom. A carrier in a wide orbital is counted from its band edge there, and moves with it from r²SCAN to HSE06. The energy of so spread an electron depends on the cell. At its one k-point, the perfect crystal's lowest empty level lies 0.23 eV above the conduction-band bottom.", "At a charge of +2, −3 and −4, where it isn't stable, the last carriers may be the band's own, which only so small a cell holds near the defect. The size correction reaches 1.5 eV, so the energy at a charge of −4 is less sure."], "on_the_method": {"known_error": "This sort of defect wasn't checked systematically, but donors' levels deeper than 0.1 eV were 0.4 eV from measured ones on average, and anion vacancies' 0.6 eV; formation energies were 0.5 eV off for Schottky and Frenkel pairs, nearly all in halides, and a like calculation of neutral oxygen vacancies was 0.8 eV off."}}, "run_times": {"this_property": ["Our DFT code, r²SCAN single point (12 atoms, 36 k-points): 12 s on 4 vCPUs (Intel Xeon).", "Our DFT code, HSE06 single point with band energies (12 atoms, 75 k-points, bands at 4 k-points): 81 s on 16 vCPUs (AMD EPYC).", "Our DFT code, r²SCAN single point with band energies (12 atoms, 75 k-points, bands at 4 k-points): 10 s on 4 vCPUs (Intel Xeon).", "Our DFT code, r²SCAN DFPT Γ-point phonons, permittivity and Born charges with their ground state (12 atoms, 5×5×5 k-mesh, further k-points of its own for the field's response): 80 s on 16 vCPUs (AMD EPYC).", "pydefect, finite-size charge corrections, 19 runs: 2 to 4 s each on 4 vCPUs (AMD EPYC), summing to 49 s.", "Its runs, timed or not, include those on the perfect crystal, and any on an element, but not those behind its hull of competing phases."]}}